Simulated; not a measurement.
{"formula": "LiY4S5", "space_group": "I4/m", "property": "electric field gradients and quadrupole couplings", "method": {"name": "r²SCAN", "program": "dft", "known_error": "In our tests on 74 crystals, 83 quadrupole couplings of various elements lay typically 10% from the measured ones, and within 25% four times in five, though small ones can be far off."}, "notes": ["The gradients are for atoms at rest. Vzz is the tensor's principal value of largest size. A coupling is the size of eQVzz/h, for the isotope's tabulated quadrupole moment Q (Stone, IAEA, INDC(NDS)-0833, 2021). A site's number counts its element's sites in the structure's order."], "caution": "Some of these results are doubtful; see the notes after them.", "structure": {"cell": {"a": 8.683, "c": 5.491}, "sites": [["Li", "2a", 0, 0, 0], ["Y", "8h", 0.2007, 0.3983, 0], ["S", "2b", 0, 0, 0.5], ["S", "8h", 0.0962, 0.7056, 0]], "relaxed_in": "r²SCAN", "starting_structure": "a calculated one from the Alexandria database"}, "values": {"sites": {"Li": {"Vzz_1e21_V_per_m2": -0.02}, "Y": {"Vzz_1e21_V_per_m2": 0.52, "asymmetry": 0.51}, "S1": {"Vzz_1e21_V_per_m2": -0.83, "asymmetry": 0.0, "isotope": "33S", "quadrupole_coupling_size_MHz": 1.4, "highest_NQR_line_MHz": 0.699}, "S2": {"Vzz_1e21_V_per_m2": 0.28, "asymmetry": 0.28, "isotope": "33S", "quadrupole_coupling_size_MHz": 0.47, "highest_NQR_line_MHz": 0.238}}}, "ground_state": {"method": "r²SCAN", "program": "dft", "energy_above_hull_meV_per_atom": 4, "magnetic_order": "none"}, "notes_on_the_results": {"notes": ["At Y, S1 and S2, a coarser mesh of k-points may change the gradient by up to a quarter, or by 0.04 × 10²¹ V/m² where it is small.", "At Li the asymmetry comes out as 0.00, with Vzz along c (towards a neighbouring S), and 7Li's coupling and highest NQR line as 0.023 and 0.012 MHz. Only Vzz is given as a value, and it shows only that the gradient is near zero, since in a metal so small a one may be mostly the k-mesh's noise."]}, "run_times": {"this_property": ["r²SCAN single point with electric field gradients, 2 runs (10 atoms): 10 s (1,215 k-points) and 14 s (2,048 k-points) on 16 vCPUs (Intel Xeon)."]}}